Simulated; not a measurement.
{"formula": "Sr8TlIn2", "space_group": "C2/m", "property": "Bader charges", "method": {"name": "r²SCAN, with Bader's analysis of the density", "program": "our DFT code", "known_error": "In our tests on over 100 crystals, our DFT code's and VASP's mean charges of an element differed by 0.01 e in the median, and by about 0.3 e at most, in perchlorates, where our DFT code's match a calculation with all the electrons."}, "notes": ["Sites are numbered by element in the order of the structure's list, and are given only where an element's atoms differ by 0.05 e or more.", "A Bader charge is not an oxidation state: in a salt it's usually smaller, and in an alloy it also counts how the atoms share the space.", "Our own script averages the atoms' charges, and gives any maximum of the density on a bond between two like atoms of a non-metal or metalloid to those atoms.", "Electrons between the atoms, as in an electride, count as an atom's unless the density has a maximum there.", "The values leave out spin–orbit coupling."], "caution": "The crystal's structure or ground state is in some doubt; see the notes after the results.", "values": {"mean_charges_e": {"Sr": 1.11, "Tl": -3.0, "In": -2.93}, "charges_of_unlike_sites_e": {"Sr1": 1.02, "Sr2": 1.18, "Sr3": 1.1, "Sr4": 1.14}, "mean_basin_volumes_Å3": {"Sr": 28.2, "Tl": 79.2, "In": 75.0}}, "structure": {"cell": {"a": 20.459, "b": 5.826, "c": 8.103, "beta": 109.61}, "sites": [["Sr", "4i", 0.0976, 0, 0.4445], ["Sr", "4i", 0.1659, 0, 0.9577], ["Sr", "4i", 0.2967, 0, 0.6959], ["Sr", "4i", 0.4721, 0, 0.2109], ["Tl", "2a", 0, 0, 0], ["In", "4i", 0.3191, 0, 0.3017]], "relaxed_in": "r²SCAN", "starting_structure": "a calculated one from the Alexandria database"}, "ground_state": {"method": "r²SCAN", "program": "our DFT code", "energy_above_hull_meV_per_atom": 0, "magnetic_order": "ferromagnetic", "kind_of_order_is_decided_in_this_method": false}, "notes_on_the_results": {"notes": ["The remaining notes are on the crystal's structure and ground state.", "The magnetic order is undecided, since a rougher run with opposed spins, which are slight within the atomic spheres, ended near or below parallel spins and wasn't followed up. DFT often gives a metal weak moments that the real one lacks, so this one's may not be real."]}, "run_times": {"this_property": ["Our DFT code, r²SCAN single point with Bader charges (11 atoms, 200 k-points, spin-polarised): 2.8 min on 16 vCPUs (Intel Xeon)."]}}